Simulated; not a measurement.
{"formula": "SrMg3Ir", "space_group": "P4/nmm", "property": "Mössbauer parameters", "of": {"nucleus": "193Ir"}, "method": {"name": "r²SCAN", "program": "dft", "known_error": "These runs use's own PAW data, which differ from the ground state's."}, "notes": ["Spin–orbit coupling is left out, which can move the gradients at and beside Ir. In our tests it moved some heavy elements' by next to nothing, and Bi's in Bi₂Se₃ by over half."], "caution": "The crystal's structure or ground state is in some doubt; see the notes after the results.", "values": {"sites": {"Ir": {"isomer_shift_mm_per_s": 0.93, "quadrupole_splitting_mm_per_s": -0.13, "Vzz_1e21_V_per_m2": -0.82, "asymmetry": 0, "Vzz_axis": "along c (towards a neighbouring Mg)"}}}, "structure": {"origin_choice": 2, "cell": {"a": 7.123, "c": 5.082}, "sites": [["Sr", "2a", 0.75, 0.25, 0], ["Mg", "2c", 0.25, 0.25, 0.0538], ["Mg", "4e", 0, 0, 0.5], ["Ir", "2c", 0.25, 0.25, 0.5551]], "relaxed_in": "r²SCAN", "starting_structure": "a calculated one from the Open Quantum Materials Database"}, "ground_state": {"method": "r²SCAN", "program": "dft", "energy_above_hull_meV_per_atom": 39, "magnetic_order": "none"}, "notes_on_the_results": {"notes": ["The parameters are for atoms at rest. Velocities are for the γ ray of 73 keV. The splitting has the sign of eQVzz, for the ground level's tabulated quadrupole moment Q of +751 mb (Stone, IAEA, INDC(NDS)-0833, 2021).", "At Ir, a coarser mesh of k-points changes the quadrupole splitting by 0.03 mm/s.", "By Löwdin's projections in the DFT code, Ir's d orbitals hold 8.82 electrons, and dxy + dx²−y² − (dxz + dyz)/2 − dz² is 0.00, with z along the axis of Vzz. These counts move charge from anions to cations, so they compare only between sites with like neighbours, and to about 0.03 electron. A positive imbalance makes Vzz more positive, but uneven p orbitals, which aren't counted, often outweigh it.", "The isomer shift is against Ir metal, from the density at the nucleus by a straight line that is fitted to the measured shifts of 7 sites. So few sites make the known error itself unsure, and five of them are complex ions, which we calculated in salts of our own choice.", "The remaining notes are on the crystal's structure and ground state.", "The crystal's relaxation moved far from the starting structure."]}, "run_times": {"this_property": ["r²SCAN single point with electric field gradients (10 atoms, 1,568 k-points): 2.3 min on 4 vCPUs (Intel Xeon).", "r²SCAN single point with electric field gradients on a coarser k-mesh as a check (10 atoms, 784 k-points): 97 s on 4 vCPUs (Intel Xeon).", "r²SCAN single point (10 atoms, 350 k-points): 16 s on 4 vCPUs (AMD EPYC).", "Together these used 17 vCPU-minutes."]}}